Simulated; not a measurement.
{"formula": "Zr6NbPd5", "space_group": "Immm", "property": "relaxed structure and formation energy", "method": {"name": "r²SCAN", "program": "dft", "known_error": "On alloys and other crystals with few anions or none in our tests, it missed measured formation enthalpies by 0.05 eV per atom and volumes by 1.5% on average. Its competing phases and elements may have used any of our builds. Put on one zero, their energies agreed within 0.13 meV per atom in nine of ten, but about one magnetic run in fifty ended in another state."}, "notes": ["A learned potential took the relaxation's first steps, and DFT finished it. No distortion of lower symmetry was looked for, except any that an order of spins or orbitals brings, so the crystal may be unstable against one.", "The hull is built from a list of measured and predicted phases of these elements, in the same method. Most of those were relaxed by a learned potential and then loosely by DFT, which in a few left the potential's cell as it was.", "In our tests the cohesive energies of 22 transition metals missed by 0.4 eV per atom on average, and a compound carries its elements' errors in proportion.", "The states at the Fermi level are averaged over about 0.1 eV.", "A label such as Zr1 counts that element's sites, in the structure's order.", "The formation energy is relative to ω-Zr (lower in r²SCAN than its usual form), bcc Nb and fcc Pd (ferromagnetic in r²SCAN, unlike the real metal; the moments lower that metal by about 10 meV per Pd atom).", "Our list of phases has no other structure of this formula, so none was compared."], "values": {"formation_energy_eV_per_atom": -0.5, "energy_above_hull_meV_per_atom": 78, "cohesive_energy_eV_per_atom": 5.59, "band_gap_eV": 0.0, "states_at_fermi_level_per_eV_per_atom": 0.96, "unenhanced_sommerfeld_coefficient_mJ_per_K2_per_mol_of_atoms": 2.27, "density_g_per_cm3": 8.65, "volume_Å3_per_atom": 18.75, "magnetic_order": "none", "dimensions_of_bonding": 3, "is_polar": false, "nearest_neighbours_Å": {"Zr–Pd": 2.82, "Zr–Nb": 2.88}, "neighbours": {"Zr1": "6 Pd (2 at 2.88, 2 at 2.89 and 2 at 3.00 Å), 2 Nb at 2.90 Å and 6 Zr (1 at 3.30, 1 at 3.33 and 4 at 3.35 Å)", "Zr2": "7 Pd at 2.82 to 2.94 Å, 1 Nb at 2.88 Å and 6 Zr at 3.30 to 3.40 Å", "Nb": "8 Zr (4 at 2.88 and 4 at 2.90 Å) and 6 Pd (2 at 3.31 and 4 at 3.34 Å)", "Pd1": "8 Zr (4 at 2.88 and 4 at 2.89 Å) and 2 Nb at 3.31 Å", "Pd2": "8 Zr (2 at 2.88, 4 at 2.90 and 2 at 2.94 Å), 4 Pd (2 at 3.30 and 2 at 3.31 Å) and 2 Nb at 3.34 Å", "Pd3": "8 Zr (2 at 2.82, 4 at 2.90 and 2 at 3.00 Å) and 4 Pd (2 at 3.30 and 2 at 3.31 Å)"}, "lowest_mixture_of_other_formulas": [{"formula": "ZrPd", "space_group": "Cmcm", "share_of_atoms": 0.667, "formation_energy_eV_per_atom": -0.68, "structure_is_from": "the Materials Project"}, {"formula": "Zr2Nb2Pd", "space_group": "I4/mmm", "share_of_atoms": 0.208, "formation_energy_eV_per_atom": -0.303, "structure_is_by_analogy": true}, {"formula": "Zr2Pd", "space_group": "I4/mmm", "share_of_atoms": 0.125, "formation_energy_eV_per_atom": -0.49, "structure_is_from": "the Materials Project"}], "energy_above_that_mixture_meV_per_atom": 78}, "structure": {"cell": {"a": 4.758, "b": 6.622, "c": 14.285}, "sites": [["Zr", "4g", 0, 0.2512, 0], ["Zr", "8l", 0, 0.2492, 0.3351], ["Nb", "2b", 0, 0.5, 0.5], ["Pd", "2c", 0.5, 0.5, 0], ["Pd", "4i", 0, 0, 0.1645], ["Pd", "4j", 0.5, 0, 0.3246]], "relaxed_in": "r²SCAN", "before_relaxation": {"source": "a calculated one from the Alexandria database", "space_group": "Immm", "cell": {"a": 4.783, "b": 6.678, "c": 14.321}, "sites": [["Zr", "4g", 0, 0.2505, 0], ["Zr", "8l", 0, 0.2499, 0.3349], ["Nb", "2b", 0, 0.5, 0.5], ["Pd", "2c", 0.5, 0.5, 0], ["Pd", "4i", 0, 0, 0.1649], ["Pd", "4j", 0.5, 0, 0.3268]]}}, "notes_on_the_results": {"notes": ["No lower state came from starting with parallel or opposed spins."]}, "run_times": {"relaxation_and_ground_state": ["The learned potential PET-MAD, first guess at the structure, which DFT may not use (12 atoms): 11 s on 4 vCPUs (Intel Xeon).", "r²SCAN single point, 17 runs (12 atoms): from 21 s to 53 s (both of those: 144 k-points, spin-polarised, light settings) on 4 vCPUs, summing to 9.3 min.", "r²SCAN single point, 3 runs: from 18 s (12 atoms, 432 k-points) to 57 s (24 atoms, 72 k-points, spin-polarised, light settings) on 16 vCPUs, summing to 96 s.", "r²SCAN relaxation (12 atoms, 200 k-points, 6 steps): 19 s on 16 vCPUs (Intel Xeon).", "r²SCAN single point with band energies (12 atoms, 192 k-points, bands at 175 k-points): 19 s on 16 vCPUs (AMD EPYC).", "Together these used 74 vCPU-minutes."]}}